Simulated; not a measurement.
{"formula": "As2Se3", "space_group": "P-1", "property": "one free layer's structure and bands, and the energy to peel it off the crystal", "method": {"name": "r²SCAN+rVV10, with HSE06 for the gap that is marked so", "program": "dft", "known_error": "In our tests its exfoliation energies lay within the wide scatter of measurements for three crystals and 35% under the one measurement for a fourth, the gaps of 11 monolayers were on average a fifth narrower than tunnelling spectra give on a substrate (which itself narrows them), and the ionisation energies of three dichalcogenides were within 0.15 eV of the usual values on a substrate, so that with the narrow gaps their affinities came out 0.4 to 0.6 eV too large, while wide-gap BN's ionisation energy was 1.5 eV too small. Those tests were all without HSE06."}, "notes": ["Here k is in the reciprocal vectors of the layer's cell.", "The layer is polar, so its ionisation energies and affinities are for its lower face and then its upper one, by the heights in its structure.", "The layer's values leave out spin–orbit coupling.", "The shortest contact between the crystal's layers is Se–Se.", "The layer was relaxed with about 14 Å of vacuum between its images, keeping its symmetry, and wasn't tested for distortions or unstable vibrations. Its cell is converged to about 0.3% by its stress, with any steps made between relaxations in fixed cells.", "The space group and the ground state are the bulk crystal's, as are the sizes of the errors in the later notes, though their warnings about the method hold for the layer too.", "The remaining notes are on the crystal's structure and ground state.", "The gap in r²SCAN+rVV10 is typically 20 to 30% too narrow, by our tests."], "caution": "Some of these results are doubtful; see the notes after them.", "structure": {"free_layer": {"layer_group_in_its_standard_setting": "p1", "cell": {"a": 6.13, "b": 9.109, "gamma": 90.19}, "columns": ["element", "x", "y", "height_Å"], "atoms": [["As", 0.0491, 0.2651, -0.83], ["As", 0.4841, 0.7669, -0.795], ["As", 0.5416, 0.4113, 0.788], ["As", 0.9937, 0.9123, 0.805], ["Se", 0.9357, 0.0187, -1.366], ["Se", 0.5993, 0.5222, -1.364], ["Se", 0.394, 0.1818, -0.007], ["Se", 0.1408, 0.6818, 0.049], ["Se", 0.8921, 0.3077, 1.335], ["Se", 0.643, 0.8086, 1.366]], "relaxed_in": "r²SCAN+rVV10"}, "bulk_crystal": {"cell": {"a": 6.063, "b": 9.103, "c": 10.547, "alpha": 102.12, "beta": 102.63, "gamma": 89.73}, "sites": [["As", "2i", 0.0573, 0.1292, 0.1643], ["As", "2i", 0.1786, 0.8173, 0.3373], ["As", "2i", 0.3925, 0.6878, 0.6667], ["As", "2i", 0.3942, 0.3701, 0.8275], ["Se", "2i", 0.0545, 0.2848, 0.8804], ["Se", "2i", 0.0854, 0.0779, 0.3829], ["Se", "2i", 0.2316, 0.3792, 0.2438], ["Se", "2i", 0.2604, 0.4275, 0.6104], ["Se", "2i", 0.3219, 0.7824, 0.8853], ["Se", "2i", 0.4955, 0.881, 0.2551]], "relaxed_in": "r²SCAN+rVV10", "starting_structure": "a guess, made by putting other elements into another crystal's structure, and relaxing or resizing it with learned potentials"}}, "values": {"exfoliation_energy_meV_per_Å2": 18.3, "exfoliation_energy_meV_per_atom": 101, "layer_band_gap_eV": 2.05, "layer_gap_is_direct": null, "layer_least_direct_gap_eV": 2.08, "layer_least_direct_gap_at": "k = (0.5, 0)", "layer_band_gap_hse06_eV": 2.66, "layer_ionisation_energy_eV": [5.49, 5.51], "layer_electron_affinity_eV": [3.43, 3.46], "layer_step_in_vacuum_level_eV": 0.02, "layer_magnetic_order": "none", "layer_thickness_between_outermost_nuclei_Å": 2.73, "layer_strain_when_freed_percent": {"least": 0.1, "greatest": 1.1}, "layer_spacing_in_the_crystal_Å": 5.03, "shortest_contact_between_layers_Å": 3.43}, "ground_state": {"method": "r²SCAN+rVV10", "program": "dft", "energy_above_hull_meV_per_atom": 21, "magnetic_order": "none"}, "notes_on_the_results": {"notes": ["The layer's gap comes out indirect, with its valence top at a point near k = (0.33, 0) and its conduction bottom at k = (0.5, 0), but by under 0.1 eV, too little for the method to settle.", "In HSE06, by the DFT code, at the same positions and without spin–orbit coupling or a dipole correction, the layer's gap is 2.66 eV, direct or nearly so. The crystal's gap in HSE06 is 1.90 eV.", "The remaining notes are on the crystal's structure and ground state.", "The crystal lies 21 meV per atom above another structure of this formula, a measured one (COD 9011471) in space group P2_1/c."]}, "run_times": {"this_property": ["r²SCAN+rVV10 single point, 22 runs (20 atoms, 36 k-points): 11 to 18 s each on 16 vCPUs (AMD EPYC), summing to 4.8 min.", "r²SCAN+rVV10 single point, 2 runs (10 atoms, 12 k-points, cell with vacuum): 22 s each on 4 vCPUs (AMD EPYC).", "r²SCAN+rVV10 relaxation in a fixed cell, 6 runs (10 atoms, 12 k-points, cell with vacuum): from 13 s (4 steps) to 21 s (8 steps) on 16 vCPUs (AMD EPYC), summing to 97 s.", "r²SCAN+rVV10 single point with band energies, 3 runs (10 atoms, 12 k-points, cell with vacuum): from 21 s (bands at 30 k-points) to 49 s (bands at 62 k-points) on 16 vCPUs (AMD EPYC), summing to 1.8 min.", "HSE06 single point with band energies, 2 runs (bands at 4 k-points): 40 s (10 atoms, 6 k-points, cell with vacuum) and 79 s (20 atoms, 30 k-points) on 32 vCPUs (AMD EPYC).", "Together these used 3.3 vCPU-hours."]}}